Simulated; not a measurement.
{"series": "Ions by the loss of Me from MH3Me, in the gas", "what_changes": "the central atom, M", "about": "These values are gathered from the members' own records, and the series may have further members that aren't given here. A pair of members is compared in the methods that have both. The methods disagree on it if two put it in opposite orders, each by more than any stated margin, and it's otherwise too close to tell if one is within that margin. Signs are counted likewise. A percentage is null where the mean size is within the margin. Agreement between methods doesn't show that they're right.", "quantities": [{"quantity": "the threshold at 0 K of dissociative attachment, with the electron on what is lost, in eV", "methods_and_checks": ["A threshold is the least energy that an electron has to bring for the parts at rest, with no barrier or resonance calculated, and a negative one means that the step gives out energy. Single points in PySCF, in a triple-zeta basis with diffuse functions (quadruple zeta for CCSD(T)), on ωB97X-D3(BJ) structures, with a shared spin–orbit shift and, unless the value is vertical, zero-point energy. A member may never have been made. Each ion has the lowest form that any start reached. Other isomers weren't searched for, and may lie lower. Thresholds of attachment aren't checked against measurements."], "members": [{"member": "e⁻ + SiH3Me → SiH3 + CH3⁻", "ωB97M-V": 3.76, "PBE0-D3(BJ)": 3.71, "r²SCAN-D4": 3.58, "B2GP-PLYP-D3(BJ)": 3.73, "CCSD(T)": 3.68}, {"member": "e⁻ + GeH3Me → GeH3 + CH3⁻", "ωB97M-V": 3.25, "PBE0-D3(BJ)": 3.32, "r²SCAN-D4": 3.19, "B2GP-PLYP-D3(BJ)": 3.33, "CCSD(T)": 3.27}, {"member": "e⁻ + SnH3Me → SnH3 + CH3⁻", "ωB97M-V": 2.87, "PBE0-D3(BJ)": 2.91, "r²SCAN-D4": 2.79, "B2GP-PLYP-D3(BJ)": 2.93, "CCSD(T)": 2.87}], "agreement": {"margin": 0.05, "all methods": {"on_each_member's_sign": {"agree": 3, "disagree": 0}, "on_each_pair's_order": {"agree": 3, "disagree": 0}}, "PBE0-D3(BJ) against ωB97M-V": {"on_each_member's_sign": {"agree": 3, "disagree": 0}, "on_each_pair's_order": {"agree": 3, "disagree": 0}, "mean_difference": 0.02, "mean_absolute_difference_as_percent_of_the_mean_size": 1.6, "mean_absolute_difference_in_changes_between_members_as_percent_of_their_mean_size": 13.5}, "r²SCAN-D4 against ωB97M-V": {"on_each_member's_sign": {"agree": 3, "disagree": 0}, "on_each_pair's_order": {"agree": 3, "disagree": 0}, "mean_difference": -0.107, "mean_absolute_difference_as_percent_of_the_mean_size": 3.2, "mean_absolute_difference_in_changes_between_members_as_percent_of_their_mean_size": 13.5}, "B2GP-PLYP-D3(BJ) against ωB97M-V": {"on_each_member's_sign": {"agree": 3, "disagree": 0}, "on_each_pair's_order": {"agree": 3, "disagree": 0}, "mean_difference": 0.0367, "mean_absolute_difference_as_percent_of_the_mean_size": 1.7, "mean_absolute_difference_in_changes_between_members_as_percent_of_their_mean_size": 12.4}, "CCSD(T) against ωB97M-V": {"on_each_member's_sign": {"agree": 3, "disagree": 0}, "on_each_pair's_order": {"agree": 3, "disagree": 0}, "mean_difference": -0.02, "mean_absolute_difference_as_percent_of_the_mean_size": 1.0, "mean_absolute_difference_in_changes_between_members_as_percent_of_their_mean_size": 11.2}}}, {"quantity": "the threshold at 0 K of dissociative ionisation, in eV", "methods_and_checks": ["A threshold is the least energy that an electron has to bring for the parts at rest, with no barrier or resonance calculated, and a negative one means that the step gives out energy. Single points in PySCF, in a triple-zeta basis with diffuse functions (quadruple zeta for CCSD(T)), on ωB97X-D3(BJ) structures, with a shared spin–orbit shift and, unless the value is vertical, zero-point energy. A member may never have been made. Each ion has the lowest form that any start reached. Other isomers weren't searched for, and may lie lower. The check that follows covers only the members that are marked as within it. On 16 measured thresholds of dissociative ionisation (of halomethanes, three hydrides and three carbonyls), ωB97M-V is off by a mean of 0.25 eV (2.1%), which passes the limit of 3% that was set beforehand, as do its trends."], "members": [{"member": "e⁻ + SiH3Me → SiH3⁺ + CH3 + 2 e⁻", "ωB97M-V": 11.79, "PBE0-D3(BJ)": 11.85, "r²SCAN-D4": 11.79, "B2GP-PLYP-D3(BJ)": 11.69, "CCSD(T)": 11.82}, {"member": "e⁻ + GeH3Me → GeH3⁺ + CH3 + 2 e⁻", "ωB97M-V": 11.2, "PBE0-D3(BJ)": 11.25, "r²SCAN-D4": 11.22, "B2GP-PLYP-D3(BJ)": 11.18, "CCSD(T)": 11.3}, {"member": "e⁻ + SnH3Me → SnH3⁺ + CH3 + 2 e⁻", "ωB97M-V": 10.48, "PBE0-D3(BJ)": 10.47, "r²SCAN-D4": 10.4, "B2GP-PLYP-D3(BJ)": 10.44, "CCSD(T)": 10.54}], "agreement": {"margin": 0.05, "all methods": {"on_each_member's_sign": {"agree": 3, "disagree": 0}, "on_each_pair's_order": {"agree": 3, "disagree": 0}}, "PBE0-D3(BJ) against ωB97M-V": {"on_each_member's_sign": {"agree": 3, "disagree": 0}, "on_each_pair's_order": {"agree": 3, "disagree": 0}, "mean_difference": 0.0333, "mean_absolute_difference_as_percent_of_the_mean_size": 0.4, "mean_absolute_difference_in_changes_between_members_as_percent_of_their_mean_size": 5.3}, "r²SCAN-D4 against ωB97M-V": {"on_each_member's_sign": {"agree": 3, "disagree": 0}, "on_each_pair's_order": {"agree": 3, "disagree": 0}, "mean_difference": -0.02, "mean_absolute_difference_as_percent_of_the_mean_size": 0.3, "mean_absolute_difference_in_changes_between_members_as_percent_of_their_mean_size": 7.6}, "B2GP-PLYP-D3(BJ) against ωB97M-V": {"on_each_member's_sign": {"agree": 3, "disagree": 0}, "on_each_pair's_order": {"agree": 3, "disagree": 0}, "mean_difference": -0.0533, "mean_absolute_difference_as_percent_of_the_mean_size": 0.5, "mean_absolute_difference_in_changes_between_members_as_percent_of_their_mean_size": 6.1}, "CCSD(T) against ωB97M-V": {"on_each_member's_sign": {"agree": 3, "disagree": 0}, "on_each_pair's_order": {"agree": 3, "disagree": 0}, "mean_difference": 0.0633, "mean_absolute_difference_as_percent_of_the_mean_size": 0.6, "mean_absolute_difference_in_changes_between_members_as_percent_of_their_mean_size": 5.3}}}, {"quantity": "the threshold at 0 K of dissociative attachment, with the electron on what remains, in eV", "methods_and_checks": ["A threshold is the least energy that an electron has to bring for the parts at rest, with no barrier or resonance calculated, and a negative one means that the step gives out energy. Single points in PySCF, in a triple-zeta basis with diffuse functions (quadruple zeta for CCSD(T)), on ωB97X-D3(BJ) structures, with a shared spin–orbit shift and, unless the value is vertical, zero-point energy. A member may never have been made. Each ion has the lowest form that any start reached. Other isomers weren't searched for, and may lie lower. Thresholds of attachment aren't checked against measurements."], "members": [{"member": "e⁻ + SiH3Me → SiH3⁻ + CH3", "ωB97M-V": 2.37, "PBE0-D3(BJ)": 2.32, "r²SCAN-D4": 2.18, "B2GP-PLYP-D3(BJ)": 2.43, "CCSD(T)": 2.36}, {"member": "e⁻ + GeH3Me → GeH3⁻ + CH3", "ωB97M-V": 1.68, "PBE0-D3(BJ)": 1.67, "r²SCAN-D4": 1.48, "B2GP-PLYP-D3(BJ)": 1.76, "CCSD(T)": 1.71}, {"member": "e⁻ + SnH3Me → SnH3⁻ + CH3", "ωB97M-V": 1.06, "PBE0-D3(BJ)": 1.01, "r²SCAN-D4": 0.81, "B2GP-PLYP-D3(BJ)": 1.06, "CCSD(T)": 1.04}], "agreement": {"margin": 0.05, "all methods": {"on_each_member's_sign": {"agree": 3, "disagree": 0}, "on_each_pair's_order": {"agree": 3, "disagree": 0}}, "PBE0-D3(BJ) against ωB97M-V": {"on_each_member's_sign": {"agree": 3, "disagree": 0}, "on_each_pair's_order": {"agree": 3, "disagree": 0}, "mean_difference": -0.0367, "mean_absolute_difference_as_percent_of_the_mean_size": 2.2, "mean_absolute_difference_in_changes_between_members_as_percent_of_their_mean_size": 3.1}, "r²SCAN-D4 against ωB97M-V": {"on_each_member's_sign": {"agree": 3, "disagree": 0}, "on_each_pair's_order": {"agree": 3, "disagree": 0}, "mean_difference": -0.213, "mean_absolute_difference_as_percent_of_the_mean_size": 12.5, "mean_absolute_difference_in_changes_between_members_as_percent_of_their_mean_size": 4.6}, "B2GP-PLYP-D3(BJ) against ωB97M-V": {"on_each_member's_sign": {"agree": 3, "disagree": 0}, "on_each_pair's_order": {"agree": 3, "disagree": 0}, "mean_difference": 0.0467, "mean_absolute_difference_as_percent_of_the_mean_size": 2.7, "mean_absolute_difference_in_changes_between_members_as_percent_of_their_mean_size": 6.1}, "CCSD(T) against ωB97M-V": {"on_each_member's_sign": {"agree": 3, "disagree": 0}, "on_each_pair's_order": {"agree": 3, "disagree": 0}, "mean_difference": 0.0, "mean_absolute_difference_as_percent_of_the_mean_size": 1.2, "mean_absolute_difference_in_changes_between_members_as_percent_of_their_mean_size": 3.8}}}]}